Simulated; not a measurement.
{"material": "amorphous Al₇₃Si₁₅Na₁₂ oxide", "family": "silicate glasses and oxynitrides", "design": {"base": "Al", "second": "Na", "second_percent": 12, "third": "Si", "third_percent": 15, "fourth": null, "fourth_percent": 0, "nitrogen": 0}, "nominal_atomic_percent": {"Al": 29.74, "Na": 4.89, "O": 59.27, "Si": 6.11}, "method": "The learned potential PET-MAD-S 1.6 cooled 6 melts of about 99 atoms (starting temperature 3100 to 3800 K) at 67 to 84 K/ps, with its pressure corrected to DFT's, to 45% of their starting temperature, and then to 300 K in a few ps. r²SCAN+rVV10 then relaxed each glass's atoms and volume at 0 K. Springs kept the hot anions from pairing. So fast a quench leaves more disorder than a real glass has, and the composition may really crystallise or unmix. VASP then calculated the cells in r²SCAN+rVV10 at one k-point, without spin. A cell counts as relaxed if no force is over 0.15 eV/Å. A learned potential proposes how the ions follow a strain or a field, and directions in which it slides are pinned. That can leave one cell's modulus a fifth too high. The moduli are Voigt's averages, an upper bound. Neighbours are counted within 1.32 times the cation's usual distance to its three nearest anions, and their means are over the cations. The mean bond length averages each kind of bond's median. The formation energy is from the elements' crystals and molecules, whose runs had their own cutoff and k-meshes, with no correction. The electrons' responses are plain r²SCAN's. The spectrum is of independent electrons on a finer mesh, with the empty bands raised by HSE06's shift. Tauc's line is fitted where α is 30,000 to 200,000 per cm, and no gap is given where it ends well below the cells' lowest transitions. The index is at 633 nm, from ε∞ in a finite field, with that spectrum's dispersion.", "check_against_measurements": {"summary": "Against measurements on dense films and bulk glasses of oxides and oxynitrides, this method's mean error, and its root-mean-square error in a change, were: density 1% low and 5% (45 cases); Young's modulus 18% low and 21% (29 cases); index 1% high and 3% (34 cases); dielectric constant κ 3% low and 37% (76 cases); Tauc gap 13% low and 23% (31 cases, and 1 with no value). Over amorphous materials of all sorts, they were 1% high and 2% for 50 bond lengths, and 1% high and 13% for 53 coordination numbers. No formation energy or thermal conductivity was compared.", "properties": {"density": {"bar": "met", "least_change_taken_as_resolved": "12%"}, "Young's modulus": {"bar": "missed, with an error in a change of 21% (23% among films), against a bar of 11% and 64% for predicting no change", "least_change_taken_as_resolved": "26%"}, "refractive index": {"bar": "missed, with an error in a change of 4.1% among films, against a bar of 3.5% and 19% for predicting no change", "least_change_taken_as_resolved": "7%"}, "dielectric constant κ": {"bar": "missed, with an error in a change of 37% (45% among films), against a bar of 15% and 90% for predicting no change", "least_change_taken_as_resolved": "57%"}, "Tauc gap": {"bar": "missed, with an error in a change of 23%, against a bar of 9% and 39% for predicting no change", "least_change_taken_as_resolved": "26%"}, "mean bond length": {"bar": "missed, with an error in a change of 2.7% among films, against a bar of 2% and 22% for predicting no change", "least_change_taken_as_resolved": "4%"}, "mean coordination number": {"bar": "missed, with an error in a change of 13% (15% among films), against a bar of 10% and 69% for predicting no change", "least_change_taken_as_resolved": "17%"}}}, "density_g_per_cm3": {"mean": 2.92, "standard_error": 0.051, "cells": 6}, "youngs_modulus_gpa": {"mean": 118.187, "standard_error": 6.738, "cells": 6}, "refractive_index": {"mean": 1.621, "standard_error": 0.008, "cells": 4}, "static_dielectric_constant": {"mean": 8.061, "standard_error": 0.396, "cells": 4}, "tauc_gap_ev": {"mean": 5.555, "standard_error": 0.039, "cells": 4}, "mean_coordination": {"mean": 4.525, "standard_error": 0.053, "cells": 6}, "mean_bond_length_angstrom": {"mean": 1.877, "standard_error": 0.006, "cells": 6}, "formation_energy_ev_per_atom": {"mean": -3.088, "standard_error": 0.01, "cells": 6}, "reuss_lower_bound_on_youngs_modulus_gpa": 106.637, "neighbours": {"Al": {"O": {"number": 4.412, "median_distance_angstrom": 1.796}}, "Na": {"O": {"number": 5.828, "median_distance_angstrom": 2.464}}, "O": {"Al": {"number": 2.219, "median_distance_angstrom": 1.796}, "Na": {"number": 0.48, "median_distance_angstrom": 2.464}, "Si": {"number": 0.412, "median_distance_angstrom": 1.628}}, "Si": {"O": {"number": 4.028, "median_distance_angstrom": 1.628}}}, "spectrum": {"note": "Near and below the gap it includes the defect states that so fast a quench leaves.", "photon_energy_ev": [4.6, 5.1, 5.6, 6.1, 6.6, 7.1, 7.6, 8.1, 8.6], "epsilon_2": [0.0, 0.0, 0.023, 0.079, 0.167, 0.325, 0.524, 0.74, 0.901]}, "notes_on_the_results": {"remarks": ["HSE06's highest filled and lowest empty levels at Γ, which may be a defect's, lie 5.38, 5.18, 5.39, 5.37 eV apart in the cells. It puts the six levels on each side of the gap 1.12 eV further apart, on average, than r²SCAN does.", "Tauc's line is fitted to the cells' mean r²SCAN spectrum of independent electrons, raised by that much, where α is 30,000 to 200,000 cm⁻¹. α first reaches 10,000 cm⁻¹ at 6.00 eV and 100,000 cm⁻¹ at 7.55 eV.", "The cells' own indices are 1.613, 1.602, 1.637, 1.633, and those cells' mean density is 2.910 g/cm³."]}, "run_times": ["melt and quench on the learned potential PET-MAD-S 1.6 (with VASP's single points, to correct its pressure), 6 runs (98 to 103 atoms): 4,619 to 6,177 s each on 4 vCPUs (AMD EPYC).", "r²SCAN+rVV10 relaxation in VASP, 6 runs (98 to 103 atoms): 313 to 529 s each on 16 vCPUs (AMD EPYC).", "r²SCAN response to a field in VASP, 4 runs (98 to 103 atoms): 604 to 978 s each on 16 vCPUs (AMD EPYC).", "r²SCAN+rVV10 force constants in VASP, 4 runs (98 to 103 atoms): 688 to 2,220 s each on 16 vCPUs (AMD EPYC, Intel Xeon).", "r²SCAN+rVV10 elastic constants in VASP, 6 runs (98 to 103 atoms): 1,067 to 1,721 s each on 16 vCPUs (AMD EPYC, Intel Xeon).", "HSE06 levels in VASP, 4 runs (98 to 103 atoms): 123 to 163 s each on 16 vCPUs (AMD EPYC).", "r²SCAN optical spectrum in VASP, 4 runs (98 to 103 atoms): 564 to 753 s each on 16 vCPUs (AMD EPYC)."]}